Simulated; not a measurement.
{"material": "amorphous SiO₂/largely crystalline HfO₂ with an oxide layer of 75% Pa and 25% Eu", "family": "dipole layers between amorphous silica and largely crystalline hafnia", "design": {"dopant": "Pa", "codopant": "Eu", "share": 25}, "added_cations_1e14_per_cm2": {"Eu": 1.81, "Pa": 5.44}, "method": "Learned potentials made this structure. NEP89 quenched the two films, and PET-MAD relaxed them, and then, with every mass set to 25 u, melted the middle of the stack at 5000 K, held it at 3200 K for 4.5 ps, cooled it to 1400 K in 9 ps and then to 100 K, and relaxed it. r²SCAN in VASP at 420 eV (PAW, Γ point, dipole correction) then relaxed it for up to 12 steps, towards 0.12 eV/Å. Atoms tagged 0 stayed where the potentials put them, and those tagged 2 moved as one body. A threshold shift is the vacuum step of a blank, which is the same stack with a layer of HfO₂, less this stack's. The learned potential is poor for open 4f shells, so it melted Y in place of Eu, and only the DFT relaxation tells the two apart. There Eu is trivalent, with its 4f electrons held in the core, so their levels are left out of the gap. Our DFT code has no PAW file of Eu, Gd or Yb with 4f in the core, so VASP calculated these cells. The undoped ones are our DFT code's.", "check_against_measurements": "This method missed its check: for six elements, differences between mean shifts were 0.32 V off, where 0.25 was allowed and predicting no change gives 0.44. That supports a large change's direction, and not its size. The other quantities are unchecked. No measured shift was compared for Eu. No measured shift was compared for Pa.", "limits": "There is no silicon channel, gate metal or fixed charge, and the layer was put at the interface by hand. The potentials have no explicit long-range electrostatics. PET-MAD's energies favour large dipoles more than r²SCAN's do, so it probably exaggerates differences between layers. The slab's free faces can set its gap. The melt's height is fixed by an assumed volume for each oxide, which the added thickness mostly repeats.", "note": "This is one small glass. Its step scatters from glass to glass by 0.6 to 1.2 V, depending on the layer, so only the mean of many is a prediction. A state's shares are of its weight inside VASP's PAW spheres, and another division would give other shares.", "zero_of_the_shifts": "The blank only adds HfO₂ to HfO₂, which should shift nothing, yet its vacuum step lies 0.26 ± 0.05 V from that of the stack with no layer, for an unknown cause. So the zero of these shifts is unsure by about that much, and those from the blank were mostly more negative than the measured ones.", "threshold_shift_of_all_cells_V": {"mean": -0.34, "standard_error": 0.055, "cells": 128, "mean_from_the_stack_with_no_layer": -0.075}, "r2SCAN": {"vacuum_step_hafnia_less_silica_eV": -1.86, "slab_gap_eV": 3.078, "highest_filled_state_shares": {"Si": 0.0, "O": 0.92, "Hf": 0.07, "Eu": 0.0, "Pa": 0.01}, "lowest_empty_state_shares": {"Si": 0.0, "O": 0.01, "Hf": 0.01, "Eu": 0.0, "Pa": 0.97}, "threshold_shift_V": -0.006, "largest_force_left_eV_per_angstrom": 0.075, "dopants": {"Eu": {"effective_coordination_number": 5.28, "oxygen_bond_angstrom": 2.281, "share_of_its_oxygens_on_Si": 0.64, "share_of_its_oxygens_on_Hf": 0.64}, "Pa": {"effective_coordination_number": 5.13, "oxygen_bond_angstrom": 2.16, "share_of_its_oxygens_on_Si": 0.41, "share_of_its_oxygens_on_Hf": 0.59}}, "Si_O_Si_bridges": 40, "oxygens_on_one_Si": 17, "O_O_bonds": 0}, "structure_from_the_learned_potentials": {"cell_angstrom": [10.5, 10.5, 30.0], "elements": "Si O O O O Si O Si O O O O O O O O Si O O O O Si Si O Si Si Si Si O O O O O O O O O Si O O O Si Si O O O Si O Si Si Si Si O O Si O O O O O O O Si Si O O Si Si O Si O O O O O O O Hf O O O O O O Hf Hf Hf Hf Hf Hf Hf O O Hf Hf Hf Hf Hf Hf Hf Hf Hf Hf O O O O O Hf O O O Hf O O Hf O O O O O O O O O O O O O Hf O O Hf O O O O O Hf O O O O O Eu Pa O Pa Pa O O O Eu O O O Pa O O O Pa O O O O O Pa O O O", "tags": "00000110011001011111111110001000100000011011111001110100100101001111111022111212111212111222212111111221221221112122111222122212221122221112211211111111111111111111111111", "positions_angstrom": [[9.438, 1.567, 7.488], [3.667, 6.087, 7.648], [10.252, 8.343, 5.868], [7.912, 2.169, 7.641], [0.241, 3.894, 8.77], [7.588, 8.281, 16.663], [3.492, 7.535, 15.1], [0.986, 3.529, 7.396], [6.335, 0.138, 7.403], [6.5, 3.313, 11.277], [5.727, 0.899, 11.818], [3.45, 8.221, 9.171], [4.907, 9.695, 5.511], [1.096, 2.233, 10.928], [9.073, 8.654, 8.367], [9.288, 3.518, 21.031], [1.281, 5.221, 12.393], [8.37, 3.171, 13.139], [2.22, 3.905, 12.495], [2.549, 5.026, 15.325], [4.268, 9.506, 13.139], [6.276, 7.456, 10.784], [8.014, 2.722, 14.642], [5.539, 5.561, 14.806], [10.15, 4.977, 9.863], [6.342, 1.71, 7.758], [2.511, 9.424, 8.581], [1.383, 8.343, 6.071], [2.213, 6.396, 13.082], [2.467, 2.821, 7.519], [5.47, 8.047, 7.451], [5.261, 2.635, 6.942], [9.355, 8.341, 16.831], [9.355, 0.16, 6.708], [1.267, 4.969, 6.722], [10.402, 2.577, 6.632], [9.43, 6.233, 9.108], [3.481, 10.419, 5.923], [10.253, 1.352, 8.882], [1.822, 10.006, 9.912], [5.496, 6.63, 9.611], [2.72, 5.62, 6.401], [2.28, 6.502, 14.708], [0.89, 5.425, 10.815], [5.809, 1.809, 9.293], [3.476, 3.992, 19.155], [2.44, 2.455, 11.846], [7.583, 8.795, 6.123], [6.082, 9.27, 6.588], [5.435, 2.151, 10.826], [5.605, 9.873, 12.247], [9.2, 7.715, 9.65], [2.229, 6.995, 5.638], [10.228, 0.041, 11.273], [9.071, 9.065, 6.779], [2.196, 9.582, 5.353], [6.114, 6.677, 12.194], [1.453, 8.596, 7.677], [3.56, 4.339, 5.735], [7.842, 7.715, 10.5], [3.37, 10.364, 7.563], [10.497, 8.103, 10.531], [4.518, 7.212, 8.46], [3.714, 2.834, 6.422], [9.906, 1.872, 18.281], [8.929, 4.469, 10.829], [0.817, 9.38, 11.068], [8.105, 3.273, 11.541], [3.744, 7.56, 19.408], [10.247, 1.443, 10.493], [3.85, 2.5, 10.992], [3.457, 1.497, 5.492], [0.301, 9.854, 22.621], [3.806, 2.08, 22.829], [7.726, 4.531, 18.345], [4.595, 5.853, 17.569], [5.225, 0.633, 20.706], [7.304, 0.608, 24.21], [9.004, 8.486, 21.05], [7.3, 9.854, 22.623], [6.655, 1.861, 14.712], [5.379, 3.465, 21.008], [1.991, 2.757, 20.985], [5.552, 7.015, 24.641], [7.32, 4.209, 20.365], [3.804, 0.606, 24.208], [0.14, 2.298, 20.166], [7.346, 7.662, 19.997], [3.952, 9.44, 20.36], [2.052, 8.445, 23.105], [9.053, 3.198, 23.125], [9.051, 4.572, 24.594], [2.054, 1.758, 24.645], [0.688, 7.837, 17.492], [5.553, 8.445, 23.105], [0.22, 9.317, 20.394], [2.654, 0.334, 17.714], [7.321, 0.501, 20.67], [4.018, 7.823, 17.342], [0.022, 5.56, 20.538], [3.904, 2.183, 20.173], [7.302, 5.864, 24.22], [3.802, 5.865, 24.219], [8.557, 5.976, 20.508], [9.052, 7.014, 24.64], [5.551, 9.819, 24.572], [0.571, 9.813, 18.409], [2.05, 4.572, 24.594], [5.554, 3.196, 23.126], [5.704, 8.272, 16.255], [6.022, 5.888, 20.142], [2.064, 8.755, 21.037], [0.302, 5.864, 24.218], [10.444, 4.655, 16.547], [3.8, 4.604, 22.64], [0.303, 0.608, 24.208], [0.329, 4.199, 19.115], [2.59, 0.519, 19.789], [7.412, 9.637, 19.351], [0.301, 4.606, 22.639], [5.552, 4.573, 24.594], [7.303, 4.606, 22.639], [5.636, 8.394, 21.02], [0.303, 2.083, 22.83], [9.055, 9.817, 24.573], [2.051, 7.014, 24.639], [7.971, 4.201, 15.478], [3.803, 7.328, 22.823], [0.302, 7.328, 22.822], [9.053, 8.443, 23.105], [0.202, 7.351, 19.422], [9.64, 0.612, 20.626], [2.054, 3.197, 23.125], [9.054, 1.757, 24.647], [7.302, 7.327, 22.822], [7.304, 2.082, 22.831], [2.01, 5.849, 20.933], [0.898, 7.141, 15.361], [9.105, 3.409, 17.331], [5.555, 1.757, 24.647], [2.054, 9.819, 24.574], [7.398, 2.256, 19.889], [2.339, 8.894, 16.968], [3.798, 9.853, 22.62], [9.604, 0.188, 16.78], [2.419, 10.036, 14.174], [4.353, 9.638, 18.302], [5.702, 1.141, 16.571], [6.05, 4.705, 16.701], [2.078, 6.319, 17.712], [3.756, 0.401, 15.864], [7.276, 7.373, 18.013], [9.556, 5.911, 14.968], [5.613, 8.945, 10.913], [7.74, 7.251, 15.309], [7.504, 9.948, 16.522], [3.935, 5.701, 20.45], [4.707, 3.25, 16.321], [0.861, 10.481, 15.397], [10.435, 5.192, 13.26], [5.762, 7.496, 14.144], [2.508, 1.312, 12.995], [6.693, 9.272, 13.306], [1.504, 9.095, 12.481], [4.356, 1.624, 18.279], [9.184, 2.074, 15.594], [2.189, 4.258, 17.276], [8.774, 1.978, 10.869], [7.13, 2.364, 17.261], [1.895, 2.211, 17.285]]}, "structure_after_r2SCAN": {"cell_angstrom": [10.5, 10.5, 30.0], "elements": "Si O O O O Si O Si O O O O O O O O Si O O O O Si Si O Si Si Si Si O O O O O O O O O Si O O O Si Si O O O Si O Si Si Si Si O O Si O O O O O O O Si Si O O Si Si O Si O O O O O O O Hf O O O O O O Hf Hf Hf Hf Hf Hf Hf O O Hf Hf Hf Hf Hf Hf Hf Hf Hf Hf O O O O O Hf O O O Hf O O Hf O O O O O O O O O O O O O Hf O O Hf O O O O O Hf O O O O O Eu Pa O Pa Pa O O O Eu O O O Pa O O O Pa O O O O O Pa O O O", "tags": "00000110011001011111111110001000100000011011111001110100100101001111111022111212111212111222212111111221221221112122111222122212221122221112211211111111111111111111111111", "positions_angstrom": [[9.438, 1.567, 7.488], [3.667, 6.087, 7.648], [10.252, 8.343, 5.868], [7.912, 2.169, 7.641], [0.241, 3.894, 8.77], [7.624, 8.465, 16.602], [3.585, 7.664, 14.951], [0.986, 3.529, 7.396], [6.335, 0.138, 7.403], [6.509, 3.387, 11.234], [5.733, 0.991, 11.796], [3.45, 8.221, 9.171], [4.907, 9.695, 5.511], [1.088, 2.237, 10.94], [9.073, 8.654, 8.367], [9.466, 3.716, 20.922], [1.324, 5.282, 12.332], [8.409, 3.317, 13.09], [2.204, 3.934, 12.505], [2.604, 5.171, 15.249], [4.343, 9.567, 13.108], [6.282, 7.516, 10.761], [8.062, 2.927, 14.594], [5.655, 5.716, 14.828], [10.179, 4.993, 9.837], [6.342, 1.71, 7.758], [2.511, 9.424, 8.581], [1.383, 8.343, 6.071], [2.291, 6.464, 12.962], [2.467, 2.821, 7.519], [5.47, 8.047, 7.451], [5.261, 2.635, 6.942], [9.439, 8.462, 16.734], [9.355, 0.16, 6.708], [1.267, 4.969, 6.722], [10.402, 2.577, 6.632], [9.43, 6.233, 9.108], [3.481, 10.419, 5.923], [10.253, 1.352, 8.882], [1.828, 10.009, 9.918], [5.506, 6.654, 9.617], [2.72, 5.62, 6.401], [2.373, 6.626, 14.579], [0.945, 5.441, 10.754], [5.807, 1.834, 9.286], [3.612, 4.147, 19.056], [2.443, 2.497, 11.827], [7.583, 8.795, 6.123], [6.082, 9.27, 6.588], [5.432, 2.231, 10.797], [5.659, 9.954, 12.176], [9.216, 7.718, 9.651], [2.229, 6.995, 5.638], [10.201, 0.039, 11.248], [9.071, 9.065, 6.779], [2.196, 9.582, 5.353], [6.068, 6.794, 12.198], [1.453, 8.596, 7.677], [3.56, 4.339, 5.735], [7.861, 7.717, 10.514], [3.37, 10.364, 7.563], [10.503, 8.105, 10.558], [4.518, 7.212, 8.46], [3.714, 2.834, 6.422], [9.976, 2.116, 18.218], [8.962, 4.49, 10.793], [0.819, 9.397, 11.077], [8.113, 3.326, 11.496], [3.944, 7.743, 19.382], [10.236, 1.453, 10.49], [3.848, 2.578, 10.97], [3.457, 1.497, 5.492], [0.482, 10.059, 22.501], [3.986, 2.285, 22.709], [7.887, 4.763, 18.277], [4.739, 6.004, 17.637], [5.381, 0.833, 20.576], [7.485, 0.812, 24.09], [9.204, 8.683, 20.953], [7.481, 10.058, 22.502], [6.675, 2.102, 14.675], [5.524, 3.683, 20.878], [2.171, 2.947, 20.898], [5.733, 7.219, 24.52], [7.517, 4.424, 20.279], [3.984, 0.811, 24.088], [0.32, 2.514, 20.055], [7.533, 7.863, 19.934], [4.105, 9.636, 20.26], [2.233, 8.65, 22.985], [9.234, 3.403, 23.005], [9.232, 4.777, 24.474], [2.235, 1.962, 24.525], [0.815, 8.027, 17.371], [5.734, 8.649, 22.985], [0.393, 9.536, 20.3], [2.711, 0.5, 17.615], [7.462, 0.71, 20.578], [4.099, 7.949, 17.331], [0.231, 5.793, 20.432], [4.041, 2.361, 20.058], [7.483, 6.069, 24.1], [3.983, 6.07, 24.099], [8.759, 6.184, 20.41], [9.233, 7.218, 24.52], [5.732, 10.024, 24.452], [0.742, 9.993, 18.3], [2.231, 4.777, 24.474], [5.734, 3.401, 23.006], [5.746, 8.416, 16.221], [6.239, 6.106, 20.128], [2.226, 8.963, 20.933], [0.483, 6.068, 24.098], [10.559, 4.866, 16.506], [3.981, 4.809, 22.52], [0.484, 0.812, 24.088], [0.556, 4.421, 19.039], [2.721, 0.711, 19.695], [7.67, 9.856, 19.261], [0.482, 4.81, 22.519], [5.733, 4.777, 24.474], [7.484, 4.811, 22.519], [5.837, 8.652, 20.914], [0.484, 2.288, 22.71], [9.236, 10.022, 24.453], [2.232, 7.218, 24.518], [8.049, 4.405, 15.431], [3.984, 7.533, 22.703], [0.482, 7.532, 22.702], [9.234, 8.648, 22.985], [0.371, 7.556, 19.298], [9.861, 0.823, 20.513], [2.235, 3.401, 23.005], [9.234, 1.961, 24.527], [7.483, 7.532, 22.702], [7.485, 2.287, 22.711], [2.214, 6.037, 20.8], [1.036, 7.353, 15.238], [9.198, 3.627, 17.243], [5.736, 1.962, 24.527], [2.234, 10.024, 24.454], [7.563, 2.465, 19.815], [2.478, 9.052, 16.829], [3.979, 10.058, 22.5], [9.66, 0.38, 16.753], [2.497, 10.105, 14.175], [4.417, 9.805, 18.208], [5.741, 1.321, 16.487], [6.129, 4.835, 16.664], [2.248, 6.555, 17.576], [3.834, 0.584, 15.775], [7.356, 7.578, 17.969], [9.615, 6.181, 14.91], [5.655, 9.03, 10.838], [7.747, 7.489, 15.223], [7.528, 10.125, 16.447], [4.154, 5.846, 20.339], [4.703, 3.444, 16.308], [1.017, 10.677, 15.458], [10.482, 5.333, 13.204], [5.791, 7.656, 14.106], [2.559, 1.34, 12.967], [6.778, 9.37, 13.205], [1.51, 9.184, 12.517], [4.469, 1.762, 18.171], [9.23, 2.269, 15.535], [2.317, 4.437, 17.208], [8.768, 1.996, 10.884], [7.107, 2.664, 17.17], [1.973, 2.399, 17.32]]}, "run_times": ["melt and quench of 2 cells with the learned potential PET-MAD, 64 runs (170 atoms): 2,748 to 5,863 s each on 4 vCPUs (AMD EPYC, Intel Xeon).", "r²SCAN relaxation in VASP, 128 runs (170 atoms): 1,240 to 6,112 s each on 16 vCPUs (AMD EPYC, Intel Xeon).", "HSE06 single point in VASP, 4 runs (170 atoms): 1,778 to 3,280 s each on 16 vCPUs (AMD EPYC)."]}